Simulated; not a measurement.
{"formula": "NiCu2Au", "space_group": "I-4m2", "property": "plasma frequency and Fermi velocity", "method": {"name": "r²SCAN", "program": "The DFT code and BoltzTraP2 26.3.1", "known_error": "In our tests on 28 metals, its plasma frequencies missed the measured ones by 13% in the median and were mostly too high, most of all in the magnets Fe and FeSn, at 1.7 and 2.6 times the measured."}, "notes": ["BoltzTraP2 interpolated the bands from 330 irreducible k-points. The sums over the Fermi surface are at 300 K, without spin–orbit coupling. The plasma frequency is Drude's, unscreened. All electrons are taken to have one mean free path λ, which isn't calculated. Correlations that make electrons heavier are left out."], "values": {"plasma_frequency_eV": 6.01, "rms_fermi_velocity_1e5_m_per_s": 6.15, "resistivity_times_mean_free_path_1e-16_ohm_m2": 8.65, "lowest_plasma_frequency_eV": 5.88, "highest_plasma_frequency_eV": 6.24, "resistivity_times_mean_free_path_along_best_axis_1e-16_ohm_m2": 7.64, "resistivity_times_mean_free_path_along_worst_axis_1e-16_ohm_m2": 9.27}, "structure": {"cell": {"a": 3.727, "c": 7.328}, "sites": [["Ni", "2a", 0, 0, 0], ["Cu", "2b", 0, 0, 0.5], ["Cu", "2c", 0, 0.5, 0.25], ["Au", "2d", 0, 0.5, 0.75]], "relaxed_in": "r²SCAN", "starting_structure": "a calculated one from the Alexandria database"}, "ground_state": {"method": "r²SCAN", "program": "dft", "energy_above_hull_meV_per_atom": 67, "magnetic_order": "none"}, "notes_on_the_results": {"notes": ["The plasma frequency is 5.88 eV in the ab plane and 6.24 along c, with a root mean square of 6.01. On their own k-mesh, these sums have 0.46 states per eV and atom at the Fermi level.", "The resistivity times λ is 9.27 × 10⁻¹⁶ Ω m² in the ab plane and 7.64 along c, with a harmonic mean of 8.65."]}, "run_times": {"this_property": ["r²SCAN single point with band energies, 3 runs (4 atoms, 864 k-points): from 15 s (bands at 153 k-points) to 28 s (bands at 320 k-points) on 4 vCPUs (Intel Xeon), summing to 64 s.", "BoltzTraP2, band interpolation and Boltzmann transport, 2 runs (4 atoms, 6 bands): 8 s (153 irreducible k-points) and 13 s (330 irreducible k-points) on 4 vCPUs (AMD EPYC).", "Together these used 5.7 vCPU-minutes."]}}